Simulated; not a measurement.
{"property": "adsorption energy", "adsorbate": "H", "adsorbate_name": "hydrogen atom", "adsorbate_formula": "H", "surface": "bare Ru(10-10)", "series": ["Adsorption of single atoms on bare Ru(10-10), changing the element"], "definition": "The energy of the slab with one adsorbate, less those of the relaxed clean slab and the free adsorbate, so that a negative one means binding. It has no zero-point, thermal or spin–orbit term.", "method": "Plane-wave PAW DFT, with a dipole correction and Gaussian smearing of 0.2 eV, extrapolated to none. r²SCAN+rVV10 relaxed the slabs at a cutoff of 570 eV with a Γ-centred 3×3 mesh. rev-vdW-DF2, vdW-DF2 and RPBE each relaxed the lowest structure and its references again, with no search of its own (so a looser form may be lower in it) and with the slab scaled to its own lattice, at 510 eV (570 for vdW-DF2). The free adsorbate is in a box, at Γ with 0.01 eV of smearing. The DFT code's cutoffs are the middle of a smooth edge, and its single points have its search for lower electronic states. The slab's runs have no spin, though r²SCAN+rVV10 would lower the clean one's free energy at this smearing by 0.22 eV by making it magnetic, which is probably an artefact.", "slab": "The slab was cut from the bulk crystal, with 8 atomic layers. The lowest 4 are held at the bulk's places. Its cell has 64 Ru, and one adsorbate on one side, which is 1.09 per nm².", "search": "The learned potential PET-MAD with D3 and another learned potential proposed poses from 128 starts and 8 further moves. DFT took a few steps in 5 trials, and went on to relax 4. The search didn't look for reactions with the surface or for sites beneath it, which may lie lower. Starts were put in contact, so a barrier may lie between the gas and a structure here.", "known_errors": "Against 21 measured energies of atoms, CH₃, CO and NO on late transition metals, most at a higher coverage than ours, r²SCAN+rVV10 failed our check. It missed them by 0.55 eV on average (23% of their mean), always binding too strongly, and changes between like cases by 0.14 eV (38%). The other methods' errors in the energies were 20% in rev-vdW-DF2, 8% in vdW-DF2 and 8% in RPBE. For CO and NO alone r²SCAN+rVV10's error was 51%, and it put CO on another site on 4 of 5 metals where it is measured on top. Against the RPA on its own structures, on Cu, Ru, Mo and TiN, r²SCAN+rVV10 bound molecules more strongly by 0.42 eV on average (44%, in 38 cases), and atoms and radicals by 0.45 eV (12%, in 17). rev-vdW-DF2 did so by 21% and 13%. In 70 random cases, two searches that were at least as thorough as this one differed by over 0.05 eV in five (by up to 1.2 eV, or about 50%), and in a sixth only one of them found a minimum with the molecule whole. So a lower structure is missed in a few per cent or more. In 25 cases, 1.3 to 2 times the area moved the energy by 0.02 eV on average (1%), and 0.19 at most. On ten metallic faces two more held layers moved CO's and O's energies by 0.06 eV on average (2%), and by 0.13 at most.", "adsorption_energy_eV": {"r²SCAN+rVV10": -2.98, "rev-vdW-DF2": -2.98, "vdW-DF2": -2.76, "RPBE": -2.71}, "agreement": "The 4 functionals agree on the sign. They span 0.27 eV, or 9% of r²SCAN+rVV10's value.", "the_same_from_half_of_H2_eV": {"r²SCAN+rVV10": -0.64, "rev-vdW-DF2": -0.55, "vdW-DF2": -0.31, "RPBE": -0.42}, "in_r²SCAN+rVV10": {"geometry": {"about": "A bond here is a distance within 0.4 Å of the sum of two covalent radii, or 0.3 Å with H.", "binding": "It is bonded to 3 Ru of the surface, in a hollow with no atom of the next layer beneath it.", "bonds_to_the_surface": {"adsorbate H to surface Ru": {"ang": [1.85, 1.86, 2.04], "bond_index_ICOBI": [0.26, 0.26, 0.16]}}, "height_of_its_lowest_H_over_the_outermost_Ru_ang": 0.93, "largest_move_in_the_slab_but_for_H_ang": {"Ru": 0.04}, "shortest_distance_to_its_periodic_images_ang": 10.07}, "parts_of_the_energy_eV": {"straining_the_slab": 0.02, "joining_the_two_in_those_shapes": -3.0}, "rVV10's_term_within_the_whole_eV": -0.04, "bader_charges_e": {"net_on_the_adsorbate's_atoms": -0.28, "at_its_closest_bonds_before_and_after": {"surface Ru": [-0.06, 0.03]}}, "work_function_clean_and_covered_eV": [4.83, 4.87], "d_band_centre_of_the_clean_site_from_the_fermi_level_eV": {"Ru": -1.62}, "moments_muB": {"free_adsorbate": 1.0, "clean_slab": 0.0, "slab_with_the_adsorbate": 0.0, "of_which_on_the_adsorbate_by_hirshfeld": 0.0}, "vibrations": {"about": "Harmonic and unscaled. The slab is fixed. Modes against the surface are rough, and those under 100 cm⁻¹ aren't listed.", "adsorbed_per_cm": [1229, 804, 431], "change_of_zero_point_energy_on_adsorption_eV": 0.15}, "other_relaxed_structures": [{"binding": "It is bonded to 2 Ru of the surface.", "closest_bonds": ["adsorbate H to surface Ru, 1.80 Å", "adsorbate H to surface Ru, 1.80 Å"], "energy_from_the_same_zero_eV": -2.97}, {"binding": "It is bonded to 3 Ru of the surface, in a hollow with no atom of the next layer beneath it.", "closest_bonds": ["adsorbate H to surface Ru, 1.82 Å", "adsorbate H to surface Ru, 1.95 Å"], "energy_from_the_same_zero_eV": -2.89}], "structure": {"about": "In Å, from the slab's nearest atom, with z along the outward normal.", "cell_ang": [[10.788, 0.0, 0.0], [-5.394, 8.504, 0.0], [0.0, 0.0, 25.0]], "adsorbate": ["H 1.34 0.90 0.91"], "nearest_atoms_of_the_slab": ["Ru 0.00 0.00 0.00", "Ru 2.68 0.00 0.00", "Ru 1.34 2.16 -0.69", "Ru 1.34 0.03 -2.23", "Ru -1.36 2.15 -0.70", "Ru 4.04 2.15 -0.70", "Ru 1.34 -2.11 -0.70", "Ru -0.02 4.28 -0.03", "Ru 2.70 4.28 -0.03", "Ru -2.71 0.03 -0.02"]}}, "as_the_other_functionals_relaxed_it": {"rev-vdW-DF2": {"lattice_longer_by_percent": 0.5, "bond_from_its_H_to_Ru_ang": 1.87}, "vdW-DF2": {"lattice_longer_by_percent": 3.6, "binding": "It is bonded to 2 Ru of the surface.", "bond_from_its_H_to_Ru_ang": 1.84}, "RPBE": {"lattice_longer_by_percent": 1.4, "bond_from_its_H_to_Ru_ang": 1.87}}, "orbital_levels_from_the_vacuum_eV": {"about": "An empty level within 1.2 eV of the vacuum is left out.", "r²SCAN+rVV10": {"free_adsorbate": {"highest_filled": -7.98}}}, "runs_below": "They are those on the slab with its adsorbate, and any that ran out of memory. The references' had like inputs, and are left out with their warnings. The first steps were stopped after six on purpose, which the DFT code can call a failure.", "run_times": ["relaxations with a learned potential, and not DFT (65 atoms): 3 s on one shared H100.", "search for poses with the learned potential PET-MAD-S 1.6.0 and D3 (65 atoms): 401 s on 16 vCPUs (AMD EPYC).", "r²SCAN+rVV10 first steps from several poses in the DFT code, 2 runs (65 atoms): 327 to 880 s each on 8 vCPUs (AMD EPYC).", "r²SCAN+rVV10 forces at displaced structures, for vibrations, in the DFT code (65 atoms): 970 s on 8 vCPUs (AMD EPYC).", "r²SCAN+rVV10 single point, 4 runs (65 atoms): 451 to 841 s each on 8 vCPUs (AMD EPYC).", "rev-vdW-DF2 relaxation (65 atoms): 225 s on 8 vCPUs (AMD EPYC).", "rev-vdW-DF2 single point (65 atoms): 98 s on 8 vCPUs (AMD EPYC).", "vdW-DF2 relaxation (65 atoms): 434 s on 8 vCPUs (AMD EPYC).", "vdW-DF2 single point (65 atoms): 103 s on 8 vCPUs (AMD EPYC).", "RPBE relaxation (65 atoms): 163 s on 8 vCPUs (AMD EPYC).", "RPBE single point (65 atoms): 108 s on 8 vCPUs (AMD EPYC)."]}